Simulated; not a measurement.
{"formula": "CaZrS3", "space_group": "Pnma", "property": "lattice thermal conductivity", "of": {"temperature_K": 300}, "method": {"name": "the phonons' Boltzmann equation with three-phonon, four-phonon and isotope scattering, and wave-like tunnelling between branches, on forces from r²SCAN", "program": "The DFT code, phono3py 4.13 and FourPhonon 1.3, with our own scripts for the force constants", "known_error": "In our test of r²SCAN near 300 K on 44 crystals that are bonded in three dimensions, it lay typically 13% above single crystals' measured values and 50% above polycrystals', and one in ten was off by a factor of 2."}, "notes": ["The crystal is taken as perfectly ordered, and any mixing of its elements on one kind of site, as in a solid solution, would usually lower the conductivity, and greatly if their masses differ widely.", "The conductivity is a mean over directions, for the perfect lattice as it is at 0 K, whether or not that survives to this temperature.", "The force constants were fitted to the forces in 70 randomly displaced supercells, with Born charges found by perturbation theory with r²SCAN.", "The strongest bonds set the cubic forces' share, which says little of a loosely held atom.", "The carriers' medians are weighted by the heat that each mode carries, and that of the free path needn't be the product of the other two. These medians follow whichever modes still carry the heat, so more scattering can raise them.", "Branches are counted from the lowest at each wavevector.", "The phonons' mesh has 315 wavevectors, and a listed mode's share of the heat is that of all its equivalent wavevectors together. The modes nearest Γ also stand for the longer waves that the mesh misses, so their shares, and those of the lowest frequencies, depend on the mesh.", "Tunnelling between branches is in the conductivity, and is left out of the shares of the heat and of the medians.", "The grains' walls are taken to scatter every phonon. The values by axis within one grain have the bulk crystal's tunnelling.", "An element's sites are numbered in the order in which the structure lists them.", "Wavevectors q are in the reciprocal axes of the conventional cell.", "The remaining notes are on the crystal's structure and ground state.", "The gap in r²SCAN is typically 20 to 30% too narrow, by our tests."], "values": {"conductivity_W_per_m_K": 2.1, "conductivity_by_axis_W_per_m_K": {"a": 2.2, "b": 2.2, "c": 2.0}, "isotopically_pure_conductivity_W_per_m_K": 2.1, "conductivity_in_100_nm_grains_W_per_m_K": 1.7, "conductivity_by_axis_within_one_100_nm_grain_W_per_m_K": {"a": 1.7, "b": 1.7, "c": 1.5}, "frequency_below_which_heat_is_carried_in_100_nm_grains_cm-1": {"50%": 60, "90%": 170}, "percent_of_heat_by_the_lowest_three_branches_in_100_nm_grains": 48, "lattice_thermal_diffusivity_mm2_per_s": 1.2, "isochoric_heat_capacity_MJ_per_m3_K": 1.71, "heat_carriers": {"median_free_path_nm": 23, "median_speed_km_per_s": 2.7, "median_lifetime_ps": 6.9, "percent_of_heat_capacity_that_carries_half_the_heat": 0.57}, "frequency_below_which_heat_is_carried_cm-1": {"50%": 51, "90%": 153}, "percent_of_heat_by_frequency_cm-1": {"0 to 20": 5, "20 to 40": 25, "40 to 60": 31, "60 to 80": 11, "80 to 100": 7, "100 to 120": 4, "120 to 140": 5, "140 to 160": 4, "160 to 180": 2, "180 to 200": 2, "over 200": 5}, "percent_of_heat_by_branch": {"1": 23, "2": 19, "3": 16, "4": 12, "5": 2, "6": 1, "7 to 60": 27}, "modes_that_carry_the_most_heat": [{"branch": 3, "at": "q = (1/7, 0, 0)", "equivalent_wavevectors": 2, "frequency_cm-1": 46, "speed_km_per_s": 6.7, "lifetime_ps": 15, "percent_of_heat": 4.4}, {"branch": 3, "at": "q = (0, 0, 1/9)", "equivalent_wavevectors": 2, "frequency_cm-1": 31, "speed_km_per_s": 5.4, "lifetime_ps": 29, "percent_of_heat": 4.3}, {"branch": 3, "at": "q = (0, 1/5, 0)", "equivalent_wavevectors": 2, "frequency_cm-1": 44, "speed_km_per_s": 6.0, "lifetime_ps": 14, "percent_of_heat": 3.6}, {"branch": 4, "at": "q = (0, 1/5, 1/9)", "equivalent_wavevectors": 4, "frequency_cm-1": 51, "speed_km_per_s": 5.4, "lifetime_ps": 11, "percent_of_heat": 3.4}, {"branch": 1, "at": "q = (0, 0, 1/9)", "equivalent_wavevectors": 2, "frequency_cm-1": 16, "speed_km_per_s": 2.7, "lifetime_ps": 78, "percent_of_heat": 3.0}, {"branch": 4, "at": "q = (1/7, 0, 1/9)", "equivalent_wavevectors": 4, "frequency_cm-1": 56, "speed_km_per_s": 5.9, "lifetime_ps": 6.9, "percent_of_heat": 2.6}, {"branch": 1, "at": "q = (0, 1/5, 0)", "equivalent_wavevectors": 2, "frequency_cm-1": 19, "speed_km_per_s": 2.5, "lifetime_ps": 56, "percent_of_heat": 2.5}, {"branch": 2, "at": "q = (1/7, 0, 1/9)", "equivalent_wavevectors": 4, "frequency_cm-1": 27, "speed_km_per_s": 2.9, "lifetime_ps": 27, "percent_of_heat": 2.4}], "heat_capacity_weighted_anharmonic_linewidth_percent_of_frequency": 3.2, "cubic_forces_at_classical_thermal_displacements_percent_of_harmonic": 18, "four_phonon_percent_of_heat_carrying_phonons_scattering": 13, "tunnelling_percent_of_conductivity": 18}, "structure": {"cell": {"a": 7.056, "b": 9.623, "c": 6.556}, "sites": [["Ca", "4c", 0.0921, 0.25, 0.4671], ["Zr", "4a", 0, 0, 0], ["S", "4c", 0.4648, 0.25, 0.6253], ["S", "8d", 0.1904, 0.5635, 0.683]], "relaxed_in": "r²SCAN", "starting_structure": "a calculated one from the Materials Project"}, "ground_state": {"method": "r²SCAN", "program": "dft", "energy_above_hull_meV_per_atom": 29, "magnetic_order": "none"}, "notes_on_the_results": {"notes": ["The conductivity would be 12% higher without four-phonon scattering, and unchanged in the relaxation-time approximation.", "Our own correction for the longest sound waves, which phono3py's mesh samples poorly, gives 14% of the conductivity.", "Tunnelling isn't calculated again for the mean values without four-phonon scattering, with one isotope of each element and in grains, but is held at 0.39 W/(m K).", "By the fitted force constants, the lowest optical mode at Γ is 42 cm⁻¹, with 54% of its kinetic energy on Zr, 31% on S (28% on S2) and 15% on Ca; and the lowest mode of the waves that double the cell, at q = (0, 1/2, 0), is 40 cm⁻¹, moving the atoms mostly along c, with 48% of its kinetic energy on Zr, 36% on S (28% on S2) and 16% on Ca.", "A separate calculation of its harmonic spectrum, by frozen waves, found no imaginary mode at its own wavevectors."]}, "run_times": {"this_property": ["Drawing of randomly displaced supercells: 2 s on 4 vCPUs (AMD EPYC).", "r²SCAN single point, 74 runs: from 9 s (60 atoms, 6 k-points) to 58 s (100 atoms, 12 k-points) on 16 vCPUs (AMD EPYC), summing to 27 min.", "r²SCAN DFPT permittivity and Born charges with their ground state (20 atoms, 36 k-points, 210-point k-mesh for the density and further k-points of its own for the field's response): 2.0 min on 16 vCPUs (AMD EPYC).", "phono3py and FourPhonon, phonon Boltzmann transport with three-phonon scattering and randomly sampled four-phonon processes, after a fit of force constants to given forces (20 atoms, 315 three-phonon q-points): 4.5 min on 16 vCPUs (Intel Xeon).", "Together these used 8.9 vCPU-hours."]}}